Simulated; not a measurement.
{"material": "amorphous Al₁O₁.₂₉N₀.₁₄ on 4H-SiC", "family": "amorphous insulators on GaN and silicon carbide", "design": {"channel": "4H-SiC", "host": "Al", "guest": "Al", "share": 0.2, "nitrogen": 0.1}, "what": "one cell of amorphous Al₁O₁.₂₉N₀.₁₄", "formula": "Al51N7O66", "method": "Quenched from the melt with the learned potential PET-MAD, which also gave the vibrations, and relaxed with its cell in r²SCAN (our DFT code). The gap with vibrations is from one snapshot, so its difference from the gap at rest is noisy. A gap is at Γ. It passes over one filled level for every 20 anions, and up to as many empty ones that are spread over fewer than ten atoms. Our DFT code is version 0.2.0, and VASP is version 6.6.1, in our patched build r10. PET-MAD gives forces in two ways, as the gradient of its energy and by a quicker direct prediction, which needn't agree with it. This cell was quenched with the gradient, and the glasses in the method's own check against measurements with the direct forces. The optical permittivity is from r²SCAN in VASP.", "check_against_measurements": {"summary": "Barriers for holes were compared with 18 photoemission values from three groups, mostly of simple oxides on GaN. A change of insulator within one group's values was 0.63 eV off, against 1.03 eV for predicting no change, but among the metal oxides alone it was hardly better than predicting no change. Barriers for electrons failed the same check (1.6 eV off, no better than no change), and oxynitrides, the interface's own dipole and the other properties are unchecked.", "properties": {"barrier for holes": {"bar": "missed, with an error in a change of 0.63 eV, where 0.5 was allowed and predicting no change gives 1.03", "least_change_taken_as_resolved": "0.65 eV"}}, "failed": {"barrier for electrons": "an error in a change of 1.63 eV, against a bar of 0.50 and 1.60 for predicting no change"}}, "known_limit": "Against 12 measured cases on GaN and SiC, ten of this method's conduction edges were within about 0.8 eV, as often high as low. MgO's was about 3 eV too low, and that of an oxide of Al and Ti 1.5 eV too high. So a change in the barrier for electrons between insulators was no better than predicting none.", "caveats": ["By our own rule, a cell is partly crystallised if its cations' strongest Bragg peak is over half a perfect crystal's. Glassy ones have 0.15 to 0.4 of it, and some lie between.", "The hybrid's gaps of these glasses can miss those of real films by about 2 eV either way. Silica's is 9.9 eV against a measured 8.9 (Afanas'ev and Stesmans, 2000), and MgO's barriers on GaN are 2.3 eV for holes and 0.1 for electrons, against a measured 1.2 and 2.8 (Supardan and colleagues, 2019)."], "quench_ps": 14.1, "partly_crystallised": false, "density_g_cm3": 3.148, "optical_permittivity_zz": 2.948, "gap_ev": {"r2scan": 4.256, "hse06": 5.197, "dielectric_dependent_pbe0": 6.765, "dielectric_dependent_pbe0_with_vibrations": 6.402}, "cations": {"Al": {"anions_around": 4.471, "median_bond_angstrom": 1.818}}, "largest_force_left_ev_angstrom": 0.026, "structure_from_learned_potential": {"lattice_angstrom": [[11.021, 0.0, 0.0], [0.0, 11.021, 0.0], [0.0, 0.0, 11.021]], "sites_fractional": [["O", 0.5184, 0.4174, 0.0603], ["O", 0.9711, 0.4498, 0.0638], ["O", 0.4261, 0.4467, 0.2606], ["O", 0.0929, 0.2577, 0.9789], ["Al", 0.4604, 0.1546, 0.2552], ["O", 0.3545, 0.6067, 0.0665], ["Al", 0.8522, 0.4425, 0.9359], ["O", 0.4593, 0.5039, 0.5243], ["Al", 0.6571, 0.7113, 0.3053], ["O", 0.3323, 0.5185, 0.7723], ["O", 0.9551, 0.6821, 0.7348], ["O", 0.2917, 0.4047, 0.9617], ["Al", 0.8411, 0.6388, 0.5178], ["N", 0.704, 0.6106, 0.6214], ["Al", 0.8689, 0.0649, 0.8317], ["O", 0.3491, 0.1807, 0.8377], ["Al", 0.3633, 0.3844, 0.1154], ["Al", 0.2879, 0.5759, 0.9202], ["Al", 0.0353, 0.9258, 0.4412], ["Al", 0.2402, 0.8524, 0.5868], ["Al", 0.3353, 0.352, 0.8078], ["Al", 0.7228, 0.2296, 0.308], ["Al", 0.9314, 0.3681, 0.4639], ["Al", 0.2663, 0.6951, 0.1708], ["O", 0.5286, 0.8033, 0.0451], ["Al", 0.2889, 0.038, 0.3951], ["Al", 0.157, 0.5868, 0.4995], ["O", 0.6479, 0.3419, 0.5781], ["Al", 0.584, 0.4265, 0.2107], ["O", 0.9584, 0.4, 0.8163], ["O", 0.0404, 0.2284, 0.2418], ["Al", 0.3565, 0.4947, 0.3916], ["O", 0.0034, 0.7732, 0.9785], ["O", 0.5273, 0.0183, 0.187], ["Al", 0.686, 0.9869, 0.1789], ["O", 0.299, 0.0053, 0.2348], ["Al", 0.4168, 0.1405, 0.9803], ["Al", 0.1795, 0.3528, 0.5823], ["O", 0.1224, 0.5548, 0.918], ["O", 0.8446, 0.8116, 0.531], ["O", 0.5716, 0.2692, 0.2698], ["O", 0.392, 0.7846, 0.2227], ["Al", 0.0228, 0.6917, 0.2891], ["Al", 0.7533, 0.9428, 0.4433], ["N", 0.5387, 0.7249, 0.4173], ["O", 0.3476, 0.308, 0.6173], ["O", 0.3832, 0.2186, 0.1191], ["O", 0.8533, 0.248, 0.4003], ["O", 0.2038, 0.401, 0.1651], ["O", 0.9749, 0.4505, 0.3307], ["O", 0.1761, 0.313, 0.7456], ["Al", 0.9914, 0.1556, 0.3864], ["Al", 0.5231, 0.8747, 0.6701], ["O", 0.3746, 0.986, 0.9888], ["O", 0.6149, 0.9359, 0.554], ["N", 0.4196, 0.1281, 0.4169], ["O", 0.8771, 0.4726, 0.5646], ["O", 0.2323, 0.0763, 0.6219], ["N", 0.0568, 0.01, 0.0905], ["Al", 0.4092, 0.9163, 0.1326], ["O", 0.0519, 0.2684, 0.5052], ["Al", 0.8816, 0.7516, 0.8755], ["Al", 0.1192, 0.017, 0.7162], ["Al", 0.594, 0.1912, 0.7847], ["O", 0.7399, 0.1328, 0.7774], ["Al", 0.6589, 0.6315, 0.7858], ["Al", 0.1513, 0.949, 0.2048], ["N", 0.5148, 0.3485, 0.7881], ["Al", 0.1156, 0.3736, 0.294], ["O", 0.7331, 0.3425, 0.985], ["O", 0.1187, 0.6327, 0.1725], ["O", 0.5064, 0.7067, 0.6817], ["O", 0.8837, 0.151, 0.9712], ["N", 0.2087, 0.4315, 0.431], ["O", 0.5641, 0.5868, 0.9121], ["O", 0.7409, 0.3996, 0.2441], ["Al", 0.5629, 0.631, 0.5426], ["O", 0.2526, 0.6911, 0.5928], ["Al", 0.6262, 0.8701, 0.9377], ["Al", 0.3902, 0.7658, 0.3773], ["Al", 0.3537, 0.6637, 0.7147], ["Al", 0.5981, 0.4206, 0.9157], ["O", 0.611, 0.6052, 0.1866], ["O", 0.3062, 0.8845, 0.4473], ["O", 0.2176, 0.8332, 0.0932], ["Al", 0.498, 0.3737, 0.6193], ["Al", 0.1261, 0.408, 0.0235], ["O", 0.5245, 0.9136, 0.8238], ["Al", 0.518, 0.6427, 0.0585], ["O", 0.5113, 0.1229, 0.6575], ["O", 0.7178, 0.9676, 0.021], ["Al", 0.0361, 0.5393, 0.7692], ["O", 0.6797, 0.0909, 0.4034], ["O", 0.7723, 0.615, 0.3738], ["O", 0.7193, 0.7663, 0.8524], ["Al", 0.728, 0.1774, 0.0152], ["Al", 0.8435, 0.5164, 0.2602], ["O", 0.1113, 0.5029, 0.6331], ["Al", 0.0497, 0.2651, 0.8252], ["O", 0.5747, 0.1615, 0.9482], ["N", 0.08, 0.8954, 0.6006], ["Al", 0.7411, 0.4489, 0.6462], ["O", 0.0077, 0.1225, 0.7643], ["O", 0.905, 0.0145, 0.4234], ["Al", 0.0112, 0.1619, 0.0842], ["O", 0.8681, 0.6034, 0.9444], ["Al", 0.3544, 0.1554, 0.6748], ["O", 0.2829, 0.6428, 0.3602], ["O", 0.1806, 0.9372, 0.8453], ["O", 0.3185, 0.7296, 0.8585], ["Al", 0.9433, 0.8263, 0.6588], ["O", 0.7523, 0.1379, 0.1747], ["O", 0.0729, 0.8423, 0.308], ["Al", 0.1071, 0.8946, 0.9868], ["Al", 0.3476, 0.8927, 0.8554], ["O", 0.9002, 0.6507, 0.1911], ["O", 0.9002, 0.907, 0.7938], ["O", 0.1262, 0.0522, 0.3865], ["Al", 0.5532, 0.0837, 0.5012], ["O", 0.7187, 0.8691, 0.2922], ["O", 0.3596, 0.8886, 0.6861], ["O", 0.0172, 0.6555, 0.4484], ["O", 0.7316, 0.4758, 0.8072], ["Al", 0.9926, 0.6217, 0.0539]]}, "structure_after_r2scan": {"lattice_angstrom": [[11.141, 0.014, -0.141], [0.014, 11.17, -0.132], [-0.141, -0.132, 10.727]], "sites_fractional": [["O", 0.5174, 0.4087, 0.0648], ["O", 0.973, 0.4473, 0.0575], ["O", 0.4239, 0.4428, 0.267], ["O", 0.0946, 0.256, 0.9753], ["Al", 0.4589, 0.156, 0.2615], ["O", 0.3559, 0.608, 0.0676], ["Al", 0.8537, 0.431, 0.9303], ["O", 0.4539, 0.5086, 0.5285], ["Al", 0.6557, 0.7171, 0.3117], ["O", 0.3332, 0.5133, 0.7714], ["O", 0.9479, 0.6887, 0.7118], ["O", 0.2912, 0.4033, 0.963], ["Al", 0.8407, 0.6455, 0.5301], ["N", 0.7036, 0.6122, 0.6269], ["Al", 0.8716, 0.0671, 0.8301], ["O", 0.3509, 0.18, 0.8332], ["Al", 0.3629, 0.3791, 0.1184], ["Al", 0.286, 0.5732, 0.9196], ["Al", 0.0348, 0.9306, 0.4336], ["Al", 0.2381, 0.844, 0.5835], ["Al", 0.3375, 0.348, 0.8079], ["Al", 0.7195, 0.2317, 0.3181], ["Al", 0.9313, 0.3704, 0.4661], ["Al", 0.2678, 0.697, 0.1735], ["O", 0.5332, 0.8062, 0.0459], ["Al", 0.2871, 0.0369, 0.4035], ["Al", 0.1406, 0.5841, 0.5127], ["O", 0.6422, 0.349, 0.5701], ["Al", 0.5797, 0.4245, 0.2199], ["O", 0.9538, 0.3868, 0.8067], ["O", 0.0382, 0.2307, 0.2405], ["Al", 0.3486, 0.5035, 0.3915], ["O", 0.0049, 0.7699, 0.9729], ["O", 0.5269, 0.0228, 0.1907], ["Al", 0.6836, 0.9919, 0.1833], ["O", 0.2997, 0.0058, 0.2363], ["Al", 0.4194, 0.1376, 0.9785], ["Al", 0.1796, 0.3591, 0.5849], ["O", 0.1236, 0.5513, 0.9201], ["O", 0.8393, 0.8196, 0.5294], ["O", 0.5691, 0.2697, 0.2812], ["O", 0.3988, 0.7899, 0.2186], ["Al", 0.0207, 0.6932, 0.2841], ["Al", 0.7546, 0.9461, 0.4474], ["N", 0.5405, 0.7323, 0.428], ["O", 0.3471, 0.3096, 0.6144], ["O", 0.3823, 0.216, 0.1206], ["O", 0.8543, 0.248, 0.4058], ["O", 0.2037, 0.3979, 0.1693], ["O", 0.9706, 0.4505, 0.3312], ["O", 0.1786, 0.3109, 0.7444], ["Al", 0.9906, 0.158, 0.3847], ["Al", 0.5239, 0.8661, 0.6644], ["O", 0.3772, 0.985, 0.9859], ["O", 0.6173, 0.9378, 0.5581], ["N", 0.4187, 0.1255, 0.4253], ["O", 0.8731, 0.4756, 0.5662], ["O", 0.2365, 0.0749, 0.612], ["N", 0.0631, 0.011, 0.0818], ["Al", 0.4098, 0.9212, 0.1346], ["O", 0.056, 0.2738, 0.5022], ["Al", 0.8843, 0.7521, 0.8649], ["Al", 0.1276, 0.0196, 0.7116], ["Al", 0.5963, 0.1935, 0.7879], ["O", 0.7422, 0.1375, 0.7785], ["Al", 0.657, 0.6282, 0.7938], ["Al", 0.1524, 0.9507, 0.2036], ["N", 0.515, 0.3469, 0.7896], ["Al", 0.1106, 0.3766, 0.2955], ["O", 0.7347, 0.3401, 0.9879], ["O", 0.1195, 0.6338, 0.1698], ["O", 0.5055, 0.7006, 0.6888], ["O", 0.8844, 0.1507, 0.9751], ["N", 0.2039, 0.4434, 0.4355], ["O", 0.5665, 0.5839, 0.9214], ["O", 0.7354, 0.4048, 0.2565], ["Al", 0.5621, 0.6289, 0.5458], ["O", 0.249, 0.6856, 0.5906], ["Al", 0.6309, 0.8689, 0.9404], ["Al", 0.3945, 0.7686, 0.3755], ["Al", 0.355, 0.6544, 0.7125], ["Al", 0.5979, 0.4197, 0.9223], ["O", 0.6058, 0.6069, 0.1941], ["O", 0.3006, 0.8805, 0.4427], ["O", 0.2167, 0.8313, 0.0924], ["Al", 0.4958, 0.3757, 0.6181], ["Al", 0.1279, 0.4051, 0.0221], ["O", 0.5296, 0.9078, 0.822], ["Al", 0.5143, 0.6509, 0.0646], ["O", 0.5141, 0.1244, 0.6607], ["O", 0.719, 0.9707, 0.0241], ["Al", 0.014, 0.5401, 0.7775], ["O", 0.6808, 0.0923, 0.4102], ["O", 0.7753, 0.6253, 0.3765], ["O", 0.7249, 0.758, 0.8662], ["Al", 0.7304, 0.1763, 0.0179], ["Al", 0.8389, 0.521, 0.2635], ["O", 0.1007, 0.5031, 0.6444], ["Al", 0.0522, 0.2622, 0.8167], ["O", 0.5758, 0.1596, 0.951], ["N", 0.0824, 0.8975, 0.5953], ["Al", 0.7381, 0.4512, 0.6441], ["O", 0.0104, 0.1179, 0.7597], ["O", 0.9057, 0.0185, 0.4232], ["Al", 0.0173, 0.161, 0.0809], ["O", 0.8967, 0.5907, 0.9068], ["Al", 0.359, 0.1566, 0.6629], ["O", 0.293, 0.6471, 0.3435], ["O", 0.1845, 0.9326, 0.839], ["O", 0.3181, 0.7259, 0.8565], ["Al", 0.9453, 0.8366, 0.6524], ["O", 0.7484, 0.141, 0.1811], ["O", 0.0678, 0.8431, 0.3005], ["Al", 0.1089, 0.8907, 0.9805], ["Al", 0.3516, 0.8868, 0.8522], ["O", 0.9, 0.6432, 0.1807], ["O", 0.8979, 0.909, 0.7931], ["O", 0.1245, 0.0522, 0.379], ["Al", 0.5559, 0.0808, 0.5056], ["O", 0.7145, 0.8721, 0.2938], ["O", 0.362, 0.883, 0.6805], ["O", 0.0144, 0.66, 0.4476], ["O", 0.7271, 0.4723, 0.8108], ["Al", 0.0013, 0.6162, 0.045]]}, "run_times": ["r²SCAN and HSE06 on the channel's crystal in our DFT code (8 atoms): 8 s on 16 vCPUs (Intel Xeon).", "melt and quench of the insulator on the channel with PET-MAD, 10 runs (296 atoms): 964 to 4,364 s each on 16 vCPUs (AMD EPYC, Intel Xeon).", "r²SCAN relaxation of the stack in our DFT code, 10 runs (392 atoms): 112 to 339 s each on 16 vCPUs (AMD EPYC, Intel Xeon).", "melt, quench and vibrations of the glass with PET-MAD, on its energy's gradient, 6 runs (124 atoms): 2,167 to 2,810 s each on 4 vCPUs (Intel Xeon).", "r²SCAN relaxation of the glass in our DFT code, 6 runs (124 atoms): 77 to 310 s each on 16 vCPUs (AMD EPYC).", "levels of the glass in our DFT code, once with HSE06 and twice with dielectric-dependent PBE0, 6 runs (124 atoms): 127 to 286 s each on 16 vCPUs (AMD EPYC, Intel Xeon)."]}